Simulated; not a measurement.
{"step": "CH3CH2CH3* → CH3CH2CH2* + H*", "face": "Mo₅Si₃(110)", "about": "Part of a network of reactions for the thermal atomic layer deposition of Mo5Si3 on itself. The slab was cut from the crystal at rev-vdW-DF2's lattice (a = 9.661, c = 4.905 Å), and is 6.8 Å thick, with its lowest 39% of atoms held and Si outermost. In rev-vdW-DF2 it had the lowest surface energy of 18 endings of 3 low-index faces that aren't polar, each in its smallest cell, at chemical potentials midway between those of the film's equilibria with its two neighbouring solids. In rev-vdW-DF2's tests of this slab with Cl, CO and an adatom, a finer k-mesh than the energies' moved an energy of adsorption by up to 0.01 eV (0.7%), a wider cell (where the site was the same) by 0.010 eV (0.5%), and more held layers by 0.11 eV (5.8%), where the percentages are of those energies' mean size.", "method": "Plane-wave PAW DFT in our DFT code. rev-vdW-DF2 made the structures and vibrations, from starts that learned potentials proposed, and r²SCAN+rVV10, optB88-vdW and RPBE are single points on those structures. optB88-vdW is close kin to rev-vdW-DF2, so their agreement shows little, and RPBE has no dispersion, so it binds large fragments too weakly. A star marks what is adsorbed. Each fragment is alone in its cell on a clean face, where a film that grows is crowded and rough. Energies are electronic, with no zero-point energy unless they say so. The slab is Mo30Si24, with its lowest 21 atoms held, in a cell of 1.01 nm² by 25 Å, with a dipole correction. Its k-mesh is 2×2 shifted for structures and 3×3 for energies, which are extrapolated from a Gaussian smearing of 0.2 eV. Each energy had a search for lower electronic states. rev-vdW-DF2's also tested for a magnet, and the other methods have spin only where it found one. Wavenumbers are with the slab held still, so by the reduced mass the stretch of a bond to one of its atoms is too low, by up to about half where that atom is much the lighter. Reactants and products are each at their lowest found, and apart, from runs that aren't among those timed here. Free molecules and solids were relaxed in rev-vdW-DF2 too, in cells and meshes of their own, and each method has one cutoff for them and the slab. Atoms count as bonded within 1.22 times the sum of their covalent radii plus 0.1 Å, and hollows of different stacking aren't told apart.", "search": "The learned potential PET-MAD began 18 scans and 40 guesses with the bonds half made, and refined the lowest, which it also tried at 24 other places. Another learned potential climbed from 32 copies of the lowest tops. DFT tried 3 of the lowest paths, and a lower one may exist. Moves between sites and conformers are taken to be faster than the step. One calculator jumped between all these structures, which is the likely cause of any warning on its trajectory's energy.", "known_errors": ["Against 15 barriers of small molecules on Ru, Rh, Ir and NiAl, derived from measurements (three are those of functionals that match molecular beams, one of them RPBE), the mean absolute error was 0.41 eV (46% of the mean size) in rev-vdW-DF2, 0.50 (55%) in r²SCAN+rVV10, 0.35 (39%) in optB88-vdW and 0.16 (18%) in RPBE. On average rev-vdW-DF2 put the 7 from the gas 0.56 eV (77%) too low, the 5 splittings on the surface 0.29 eV (31%) too low and the 3 recombinations 0.28 eV (22%) too high. In rev-vdW-DF2, 29 differences between them of over 0.2 eV (0.87 on average) were 58% off, and 86% had the right sign. So rev-vdW-DF2 missed our pass mark (0.2 eV and 25%, with differences under 50% off and 85% right in sign). RPBE met it. Trends between faces are barely tested. No measured case had a halogen, a precursor or a large ligand, or was on Mo or a silicide.", "A random 162 steps were searched again on PET-MAD alone, about three times as hard and from another seed. In rev-vdW-DF2 its top was over 0.1 eV lower (about 14% of a typical barrier) in 24, and that much higher in 11. Only 10 of the lower ones were converged saddles that lead to the products, and those were at most 0.5 eV lower.", "As a test of the program alone, VASP made r²SCAN+rVV10 single points on the same structures for 1099 steps of smaller fragments without spin. Its barriers differed from our DFT code's by a mean 0.004 eV (0.6% of their mean size), and by at most 0.03."], "outcome": "The top is a saddle that was converged on DFT's forces, with a negative curvature along its mode. DFT relaxations from its two sides gave the structures before and after it. Those could stop at 0.05 eV/Å, so either may be a shelf and no true minimum.", "top_above_the_reactants_eV": {"rev-vdW-DF2": 1.02, "r²SCAN+rVV10": 1.02, "optB88-vdW": 1.15, "RPBE": 1.4, "range": "0.38 eV, 33% of their mean size (0.13 eV without RPBE)"}, "top_above_the_free_molecule_eV": {"rev-vdW-DF2": 0.69, "r²SCAN+rVV10": 0.67, "optB88-vdW": 0.74, "RPBE": 1.57, "range": "0.90 eV, 98% of their mean size (0.07 eV without RPBE)", "signs": "agree"}, "reaction_energy_eV": {"rev-vdW-DF2": -0.26, "r²SCAN+rVV10": -0.32, "optB88-vdW": -0.17, "RPBE": 0.13, "range": "0.45 eV, 205% of their mean size (0.15 eV without RPBE)", "signs": "differ, but only by RPBE's"}, "rates": {"about": "By transition-state theory, at kT/h over the highest in free energy of the top and the two sides, with no tunnelling, diffusion or count of equivalent paths. Where two fragments meet, a constant is per site, and is to be multiplied by both coverages. The adsorbate's atoms vibrate harmonically on a rigid slab, with imaginary modes and those under 50 cm⁻¹ raised to that, which understates the entropy of what is loosely bound.", "°C": [200, 300, 400], "forward": {"rev-vdW-DF2_zero_point_change_to_the_top_eV": -0.16, "rev-vdW-DF2_prefactor_over_the_top_at_300_°C_per_s": "1.5e+11", "log10_rate_constant_per_s": {"rev-vdW-DF2": [2.1, 3.7, 4.8], "r²SCAN+rVV10": [2.0, 3.6, 4.8], "optB88-vdW": [0.6, 2.5, 3.8], "RPBE": [-2.0, 0.3, 1.9], "range": [4.1, 3.4, 2.9], "range_without_RPBE": [1.5, 1.2, 1.0]}}, "backward": {"rev-vdW-DF2_zero_point_change_to_the_top_eV": -0.03, "rev-vdW-DF2_prefactor_over_the_top_at_300_°C_per_s": "1.1e+13", "log10_rate_constant_per_s": {"rev-vdW-DF2": [-0.3, 2.1, 3.7], "r²SCAN+rVV10": [-1.0, 1.5, 3.3], "optB88-vdW": [-0.8, 1.6, 3.4], "RPBE": [-0.2, 2.2, 3.8], "range": [0.8, 0.7, 0.5], "range_without_RPBE": [0.7, 0.6, 0.4]}}, "from_the_gas": {"about": "Of an ideal gas that is trapped at every collision, and then either leaves or takes this step, on 15 sites a nm².", "collisions_per_site_and_s_at_10_Pa": [12000.0, 11000.0, 10000.0], "log10_chance_per_collision": {"rev-vdW-DF2": [-9.8, -8.7, -7.8], "r²SCAN+rVV10": [-9.7, -8.6, -7.7], "optB88-vdW": [-10.4, -9.2, -8.2], "RPBE": [-19.3, -16.5, -14.5], "range": [9.6, 7.9, 6.8], "range_without_RPBE": [0.7, 0.6, 0.5]}}}, "in_rev-vdW-DF2": {"apart": {"CH3CH2CH3*": "no bond to the slab", "CH3CH2CH2*": "C to 2 Mo; H to 1 Mo", "H*": "H to 2 Mo"}, "along_the_path": {"before": {"eV_against_the_top_on_the_structures_mesh": -0.93, "parting_C8–H9_Å": 1.1, "bonded": "no bond to the slab"}, "top": {"eV_against_the_top_on_the_structures_mesh": 0.0, "parting_C8–H9_Å": 1.5, "bonded": "C to 2 Mo; H to 1 Mo (×2)"}, "after": {"eV_against_the_top_on_the_structures_mesh": -0.46, "parting_C8–H9_Å": 2.33, "bonded": "C to 2 Mo; H to 1 Mo and 1 Si; H to 1 Mo"}}, "at_the_top": {"bonds_to_the_slab_Å": {"C8–Mo(s)": [2.36, 2.57], "H9–Mo(s)": [1.77], "H11–Mo(s)": [1.91]}, "own_bonds_Å": {"C1–C5": 1.53, "C5–C8": 1.53, "C8–H11": 1.18}, "bader_charge_e": -0.29, "bader_charges_e": {"C1": 0.02, "C5": 0.06, "C8": -0.26}, "work_function_eV": {"clean": 4.92, "with_it": 4.34}, "d_band_centre_of_the_bonded_atoms_when_clean_eV": -0.32, "largest_move_of_a_slab_atom_Å": 0.16, "wavenumbers_cm-1": "933i 50 72 113 179 216 241 269 516 610 653 784 872 1006 1042 1053 1195 1223 1251 1300 1360 1416 1443 1446 1497 1761 2151 2895 2916 2930 2951 2994 3011", "structure_Å": "C1 0.00 0.00 3.31; H2 0.75 -0.33 4.04; H3 -0.78 0.56 3.85; H4 -0.47 -0.90 2.89; C5 0.64 0.85 2.21; H6 1.15 1.73 2.64; H7 1.42 0.26 1.70; C8 -0.39 1.35 1.20; H9 0.08 2.70 0.77; H10 -1.17 1.93 1.73; H11 -1.02 0.38 0.99; Mo(s) 0.48 2.13 -0.85; Mo(s) -1.32 0.16 -0.88"}}, "notes": ["In RPBE the reactant lies above the free molecule at this structure, so that method's rates here mean little.", "No barrier was sought between the gas and its adsorbed state."], "run_times": ["a search for a fragment's poses with the learned potential PET-MAD (65 atoms): 400 s on 16 vCPUs (AMD EPYC).", "a search for a step's saddles with the learned potential PET-MAD (65 atoms): 1,344 s on 16 vCPUs (AMD EPYC).", "rev-vdW-DF2 search for a saddle and its ends in our DFT code, with the learned potential PET-MAD choosing the steps (65 atoms): 1,220 s on 16 vCPUs (Intel Xeon).", "rev-vdW-DF2 relaxation of a slab in our DFT code (54 atoms): 20 s on 16 vCPUs (AMD EPYC).", "rev-vdW-DF2 single point on a slab in our DFT code, with a search for lower electronic states, 3 runs (54 to 65 atoms): 17 to 223 s each on 16 vCPUs (AMD EPYC, Intel Xeon).", "r²SCAN+rVV10 single point on a slab in our DFT code, with a search for lower electronic states, 2 runs (54 to 65 atoms): 51 to 122 s each on 16 vCPUs (AMD EPYC).", "optB88-vdW single point on a slab in our DFT code, with a search for lower electronic states, 2 runs (54 to 65 atoms): 41 to 82 s each on 16 vCPUs (Intel Xeon).", "RPBE single point on a slab in our DFT code, with a search for lower electronic states, 2 runs (54 to 65 atoms): 41 to 43 s each on 16 vCPUs (Intel Xeon).", "searches for saddles and their ends with a learned potential, and not DFT (65 atoms): 34 s on one shared H100.", "rev-vdW-DF2 force constants of an adsorbate by finite differences in our DFT code, 2 runs (65 atoms): 423 to 860 s each on 16 vCPUs (AMD EPYC, Intel Xeon)."]}